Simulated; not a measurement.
{"formula": "Mg2Sn", "space_group": "Fm-3m", "property": "relaxed structure and ground state", "method": {"name": "rVV10", "program": "VASP 6.6.1", "in_general": "The crystal is relaxed with density functional theory in VASP, a plane-wave PAW code, using rVV10, a nonlocal van der Waals functional, with spin. DFT starts from a learned potential's guess (PET-MAD or PET-OMat) where that lies near the starting structure, and from the starting structure too where the guess goes far. A few collinear magnetic orders are tried wherever a moment survives, and the relaxation keeps the starting symmetry unless such an order lowers it. All this is at 0 K, for perfectly ordered crystals, without zero-point energy, spin–orbit coupling or a Hubbard U. VASP gives the energies, forces and stresses, and our own optimiser moves the atoms and the cell, with the stress corrected for the finite cutoff."}, "structure": {"cell": {"a": 6.836}, "sites": [["Mg", "8c", 0.25, 0.25, 0.25], ["Sn", "4a", 0, 0, 0]], "relaxed_in": "rVV10", "starting_structure": "a measured one from the Crystallography Open Database", "before_relaxation": {"space_group": "Fm-3m", "cell": {"a": 6.759}, "sites": [["Mg", "8c", 0.25, 0.25, 0.25], ["Sn", "4a", 0, 0, 0]]}}, "values": {"volume_Å3_per_atom": 26.62, "density_g_per_cm3": 3.48, "formation_energy_eV_per_atom": -0.167, "band_gap_eV": 0.0, "magnetic_order": "none"}, "measured": ["Measured at an unlisted temperature: a = 6.759 Å (Brauer and Tiesler, Zeitschrift für anorganische und allgemeine Chemie 262, 319, 1950; COD 1537878). The relaxed volume is 3.5% larger."], "notes_on_the_results": {"notes": ["Relaxed Mg₂Sn: space group Fm-3m, 3 atoms in the primitive cell, 26.62 Å³ per atom, 3.48 g/cm³", "Neighbours: Mg has 4 Sn at 2.96 Å and 6 Mg at 3.42 Å. Sn has 8 Mg at 2.96 Å [cube].", "Formation energy: −0.167 eV per atom, from hcp Mg (space group P6_3/mmc) and grey Sn (space group Fd-3m).", "Magnetism: no moments survive from a start with parallel spins.", "Band gap (rVV10): none, as the valence and conduction bands overlap, by at least 0.30 eV. The density of states at the Fermi level, averaged over about 0.1 eV, is 0.11 per eV per atom."]}, "run_times": {"this_calculation": ["VASP, rVV10 single point (3 atoms, 4×4×4 k-mesh, spin-polarised, light settings): 21 s on 16 vCPUs (AMD EPYC).", "The learned potential PET-OMat, finite-difference Hessian to precondition DFT's relaxation, 2 runs (3 atoms): 8 to 9 s each on 4 vCPUs (AMD EPYC).", "VASP, rVV10 relaxation, 2 runs (3 atoms, 3 steps): 32 s (6×6×6 k-mesh) and 75 s (11×11×11 k-mesh) on 16 vCPUs (Intel Xeon).", "VASP, rVV10 single point with band energies (3 atoms, 8×8×8 k-mesh, bands at 259 k-points): 56 s on 16 vCPUs (AMD EPYC).", "Together these used 50 vCPU-minutes."]}}